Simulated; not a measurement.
{"formula": "Ba3Pd7Cu2", "space_group": "R-3m", "property": "relaxed structure and formation energy", "method": {"name": "r²SCAN", "program": "dft", "known_error": "On alloys and other crystals with few anions or none in our tests, it missed measured formation enthalpies by 0.05 eV per atom and volumes by 1.5% on average. Its competing phases and elements may have used any of our builds. Put on one zero, their energies agreed within 0.13 meV per atom in nine of ten, but about one magnetic run in fifty ended in another state."}, "notes": ["A learned potential took the relaxation's first steps, and DFT finished it. No distortion of lower symmetry was looked for, except any that an order of spins or orbitals brings, so the crystal may be unstable against one.", "The hull is built from a list of measured and predicted phases of these elements, in the same method. Most of those were relaxed by a learned potential and then loosely by DFT, which in a few left the potential's cell as it was.", "In our tests the cohesive energies of 22 transition metals missed by 0.4 eV per atom on average, and a compound carries its elements' errors in proportion.", "The states at the Fermi level are averaged over about 0.1 eV.", "A label such as Ba1 counts that element's sites, in the structure's order.", "The formation energy is relative to bcc Ba, fcc Pd (ferromagnetic in r²SCAN, unlike the real metal; the moments lower that metal by about 10 meV per Pd atom) and fcc Cu.", "Our list of phases has no other structure of this formula, so none was compared."], "structure": {"cell": {"a": 5.614, "c": 26.134}, "sites": [["Ba", "3a", 0, 0, 0], ["Ba", "6c", 0, 0, 0.1391], ["Pd", "3b", 0, 0, 0.5], ["Pd", "18h", 0.1664, 0.8336, 0.411], ["Cu", "6c", 0, 0, 0.3329]], "relaxed_in": "r²SCAN", "before_relaxation": {"source": "a calculated one from the Alexandria database", "space_group": "R-3m", "cell": {"a": 5.683, "c": 26.566}, "sites": [["Ba", "3a", 0, 0, 0], ["Ba", "6c", 0, 0, 0.1395], ["Pd", "3b", 0, 0, 0.5], ["Pd", "18h", 0.1662, 0.8338, 0.4111], ["Cu", "6c", 0, 0, 0.3329]]}}, "values": {"formation_energy_eV_per_atom": -0.517, "energy_above_hull_meV_per_atom": 0, "cohesive_energy_eV_per_atom": 4.07, "band_gap_eV": 0.0, "states_at_fermi_level_per_eV_per_atom": 0.18, "unenhanced_sommerfeld_coefficient_mJ_per_K2_per_mol_of_atoms": 0.43, "density_g_per_cm3": 8.97, "volume_Å3_per_atom": 19.82, "magnetic_order": "none", "dimensions_of_bonding": 3, "is_polar": false, "nearest_neighbours_Å": {"Pd–Cu": 2.59, "Pd–Pd": 2.8, "Ba–Pd": 3.23, "Ba–Cu": 3.24}, "neighbours": {"Ba1": "6 Cu at 3.24 Å, 12 Pd at 3.46 Å and 2 Ba at 3.63 Å", "Ba2": "12 Pd (6 at 3.23, 3 at 3.32 and 3 at 3.45 Å) and 4 Ba (3 at 3.55 and 1 at 3.63 Å)", "Pd1": "6 Pd at 2.83 Å and 6 Ba at 3.32 Å [icosahedron]", "Pd2": "2 Cu at 2.59 and 2.60 Å, 5 Pd (2 at 2.80, 2 at 2.81 and 1 at 2.83 Å) and 5 Ba (2 at 3.23, 1 at 3.45 and 2 at 3.46 Å) [icosahedron]", "Cu": "6 Pd (3 at 2.59 and 3 at 2.60 Å), 3 Ba at 3.24 Å and 3 Cu at 3.24 Å"}, "lowest_mixture_of_other_formulas": [{"formula": "BaPd2", "space_group": "Fd-3m", "share_of_atoms": 0.5, "formation_energy_eV_per_atom": -0.648, "structure_is_from": "the Materials Project"}, {"formula": "BaPd3Cu2", "space_group": "P6/mmm", "share_of_atoms": 0.5, "formation_energy_eV_per_atom": -0.383, "structure_is_from": "Alexandria"}], "energy_above_that_mixture_meV_per_atom": -1}, "notes_on_the_results": {"notes": ["The relaxed crystal is itself among the listed phases, one from Alexandria.", "No lower state came from starting with parallel spins.", "It has no gap, as the valence and conduction bands overlap, by at least 0.58 eV."]}, "run_times": {"relaxation_and_ground_state": ["The learned potential PET-MAD, first guess at the structure, which DFT may not use (12 atoms): 17 s on 4 vCPUs (AMD EPYC).", "r²SCAN single point, 5 runs (12 atoms): from 12 s (49 k-points, spin-polarised) to 26 s (392 k-points) on 4 vCPUs (AMD EPYC), summing to 94 s.", "r²SCAN relaxation (12 atoms, 196 k-points, 4 steps): 9 s on 16 vCPUs (AMD EPYC).", "r²SCAN single point with band energies, 2 runs (12 atoms, 196 k-points): 18 s (bands at 98 k-points) and 34 s (bands at 397 k-points) on 16 vCPUs (AMD EPYC).", "r²SCAN single point with band energies, 2 runs (12 atoms, 196 k-points): 11 s (bands at 11 k-points) and 17 s (bands at 18 k-points) on 4 vCPUs (AMD EPYC).", "Together these used 26 vCPU-minutes."]}}